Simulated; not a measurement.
{"formula": "GeV2O6", "space_group": "P-1", "property": "effective masses", "method": {"name": "r²SCAN+U without spin–orbit coupling or phonons, as the bare bands' conductivity masses, averaged over each edge's carriers at 300 K", "program": "The DFT code and BoltzTraP2 26.3.1"}, "notes": ["A carrier's mass is the harmonic mean over directions.", "The distance to the next band is the least at one k-point, among the states within 0.1 eV of the edge.", "A density-of-states mass is that of one band with both spins which would hold as many carriers.", "The moments are held in their order, which a real crystal may have lost at 300 K. Another order, even of nearly the same energy, can halve or double a heavy mass.", "These masses can depend strongly on the U, and with the same U two codes differed by a quarter in one of our tests. Real carriers in such a crystal may hop as small polarons, which are left out.", "Coordinates of k are in the reciprocal axes of the conventional cell.", "The remaining notes are on the crystal's structure and ground state.", "r²SCAN+U can choose the wrong magnetic order, or give one to a crystal that really has none.", "A U can give moments to a compound with one d electron that really has none, as it does the metal SrVO₃, and VO₂, whose ions really pair."], "caution": "Some of these results are doubtful; see the notes after them.", "values": {"electron_mass_mₑ": 1.4, "electron_masses_by_direction_mₑ": {"at 22° from a": 0.84, "at 24° from the normal to the ab plane": 1.4, "at 10° from the normal to the ac plane": 4.0}, "electron_density_of_states_mass_mₑ": 0.95, "effective_density_of_conduction_states_at_300_K_per_cm3": 2.3e+19, "conduction_bottom_at": "Γ", "distance_to_the_next_conduction_band_of_its_spin_eV": 0.43, "distance_to_the_conduction_bottom_of_the_other_spin_eV": 0.75, "hole_mass_mₑ": 3.0, "hole_masses_by_direction_mₑ": {"at 34° from the normal to the bc plane": 1.6, "at 21° from b": 3.4, "at 42° from c": 18}, "hole_density_of_states_mass_mₑ": 4.3, "effective_density_of_valence_states_at_300_K_per_cm3": 2.3e+20, "valence_top_at": "near k = (0.38, 0.08, 0.17)", "distance_to_the_next_valence_band_of_its_spin_eV": 0.33, "distance_to_the_valence_top_of_the_other_spin_eV": 1.35}, "structure": {"cell": {"a": 2.872, "b": 4.644, "c": 7.082, "alpha": 87, "beta": 80.5, "gamma": 88.59}, "sites": [["Ge", "1a", 0, 0, 0], ["V", "2i", 0.327, 0.4679, 0.3147], ["O", "2i", 0.0678, 0.3112, 0.8108], ["O", "2i", 0.2268, 0.7052, 0.5499], ["O", "2i", 0.4414, 0.1736, 0.1258]], "relaxed_in": "r²SCAN+U (U = 1 eV on V)", "starting_structure": "a calculated one from the Alexandria database"}, "ground_state": {"method": "r²SCAN+U", "program": "dft", "energy_above_hull_meV_per_atom": 58, "magnetic_order": "ferromagnetic", "kind_of_order_is_decided_in_this_method": false}, "notes_on_the_results": {"notes": ["The gap of these bands, 0.45 eV, is well under HSE06's, 1.91, but HSE06 can overstate the gaps of such compounds, so either may be the nearer.", "The real crystal may be a metal, without these band edges.", "The remaining notes are on the crystal's structure and ground state.", "The magnetic order is undecided, since the lowest states are too close to rank with confidence.", "The gap depends on the order: in r²SCAN+U and on the same k-points, another state, with opposed spins and no net moment, has a gap that is 0.18 eV wider."], "on_the_method": {"known_error": "We have no test on magnets or on bands as narrow as its holes', whose masses depend strongly on the functional and the U, and whose real carriers often hop as small polarons."}}, "run_times": {"this_property": ["r²SCAN+U single point with band energies, 6 runs (9 atoms, 416 k-points, spin-polarised): from 18 s (bands at 1 k-point) to 42 s (bands at 295 k-points) on 16 vCPUs (AMD EPYC), summing to 2.6 min.", "BoltzTraP2, band interpolation and Boltzmann transport (9 atoms, 4 bands, 805 irreducible k-points): 29 s on 4 vCPUs (AMD EPYC).", "Together these used 44 vCPU-minutes."]}}